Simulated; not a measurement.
{"title": "First ligand exchange, on α-cristobalite SiO₂(101) with 4.9 single silanols per nm²: La(iPrCp)₃ binds at O–H and loses iPrCp as iPrCpH", "sort": "first ligand exchange", "process": "Steps of this sort occur in a precursor's half-cycle of atomic layer deposition. These molecules and this surface are one of many combinations that were calculated for comparison, and need not be a working process.", "equation": "O–H* + La(iPrCp)₃ → O–La(iPrCp)₂* + iPrCpH", "notation": "A star marks what is bound to the surface. iPrCp is isopropylcyclopentadienyl.", "surface": "α-cristobalite SiO₂(101) with 4.9 single silanols per nm²", "molecules": ["La(iPrCp)₃, tris(isopropylcyclopentadienyl)lanthanum", "iPrCpH, 1-isopropylcyclopentadiene"], "series": [{"series": "on several surfaces: La(iPrCp)₃ binds at X–H and loses iPrCp as iPrCpH", "what_changes": "the surface", "here": "α-cristobalite SiO₂(101) with 4.9 single silanols per nm²"}, {"series": "on α-cristobalite SiO₂(101) with 4.9 single silanols per nm²: LaL₃ binds at O–H and loses L as HL", "what_changes": "the ligand L", "here": "iPrCp"}], "method": {"slab": "The slab was cut from the bulk crystal, with two sheets of tetrahedra. Its lowest layers are held at the bulk's places, and their cut bonds are capped with H. Its top was annealed with the learned potential PET-MAD-S 1.6, and r²SCAN+rVV10 then chose among several forms. The cell has r²SCAN+rVV10's own lattice constants. For this record DFT relaxed all but the 40 held atoms of the slab's 112 (Si₃₂H₁₆O₆₄), in a periodic cell of 12.86 by 12.86 Å at 99° (1.63 nm²) that is 27.5 Å high. Any DFT that went into making the slab beforehand, as for its lattice constants, was done in our DFT code, another plane-wave PAW code.", "dft": "Plane-wave PAW DFT in VASP 6.6.1, with a cutoff of 500 eV, the Γ point alone, Gaussian smearing of 0.01 eV and a dipole correction. Each gas is one molecule in a box, at the same cutoff. The PAW datasets are VASP's C_GW_new, H_GW, La_GW, O_GW_new and Si, whose projectors are applied in real space on slabs. Structures were converged on r²SCAN+rVV10's own forces, to 0.03 eV/Å unless a doubt says otherwise, by our optimiser, in which a learned potential only chooses the next point. Each energy is then a single point from a fresh start, with its total moment held at a whole number. Where a closed shell on a slab had orbitals that polarise easily, or a narrow gap, a start with opposed moments was tried too, and a triplet if that won, if the gap was narrow or, in r²SCAN+rVV10, if one atom had filled and empty levels close together. A molecule with a small gap was tried at other total moments. Other methods began from r²SCAN+rVV10's moments, and on a slab kept an open shell's total. The lowest state is given, and that search can miss a lower one. The values in HSE06-D3(BJ), rev-vdW-DF2 and RPBE are such single points on r²SCAN+rVV10's structures, and not those methods' own minima or saddles. RPBE has no dispersion term, so can put a state that dispersion binds, as it does a large adsorbed molecule, far too high. Short launches in RPBE start each run, seed its spins, and print the charges of r²SCAN+rVV10's orbitals, which they then hold still. Their energies and forces, of which VASP can warn, aren't used.", "search": "Paths were searched with the potential PET-MAD (PET-MAD-S 1.6, learned from r²SCAN without spin), with D3(BJ) added. From 16 choices of reacting atoms it relaxed 295 poses with the bonds half made, tried to climb from 34 of them to saddles, and drove the bonds from 20 other starts, and found 44 paths, repeats included. The choices were of these sorts: at an OH bonded to one Si, with that group's own hydrogen; at an OH bonded to one Si, with the proton of a neighbour, an OH bonded to one Si; at an OH bonded to one Si, with that group's own hydrogen, from a start that also touches an OH bonded to one Si. A second learned potential made 192 further searches for saddles and relaxed 200 poses of the adsorbed gas. 4 of the lowest paths were then tried in DFT. The record gives one that runs downhill from the gas if there is one, and otherwise the lowest, preferring those without side reactions. Each saddle has a negative curvature in DFT, and was followed down on both sides. A lower path, or another reaction altogether, may exist. Any barrier between the gas and the path's start wasn't searched for in DFT.", "zero_point_terms": "They are harmonic, from the vibrations of 15 atoms at and around the reacting bonds, with all the others held. Each is for r²SCAN+rVV10's own states, and needn't suit a method whose value is between others. None is given for a value whose free molecule isn't wholly among those atoms. DFT's are from central differences of 0.03 Å, which soften the turning of an X–H, so that a free H₂'s or HF's reads up to about 200i cm⁻¹. "}, "known_errors": ["This sort of step missed our check against measurements. Against 4 measured apparent activation energies, of silanes with silica's OH and of water with Al–CH₃, with zero-point terms added, r²SCAN+rVV10 was off by 0.27 eV on average (31% of their mean size), and too low in 2. On the same structures the error was 0.26 eV (30%) in HSE06-D3(BJ), 0.28 eV (33%) in rev-vdW-DF2, 0.48 eV (56%) in RPBE. Of 5 differences over 0.3 eV between those cases, r²SCAN+rVV10 had the right sign in 3, and was off by 0.45 eV (55%) on average. One reference was measured in supercritical CO₂, and one is our slope through two measured rates. No barrier of a metal precursor, or on a nitride, was checked. As a rough test of energies, one molecule's ligand exchanges in r²SCAN+rVV10 released this share of a whole cycle's measured heat, which includes the film's condensation: 72% for Al₂O₃. These checks, and any counts of repeated searches, are from calculations in our DFT code, another code. On our DFT code's structures for 81 cases, VASP's barriers and energies differed from that code's by a mean 0.016 eV in r²SCAN+rVV10 (1.4% of their mean size), by 0.009 eV or less in HSE06-D3(BJ) and RPBE (under 1%), and by 0.031 eV in rev-vdW-DF2 (3%). In the 38 quickest of 64 cases that were repeated whole, r²SCAN+rVV10's values differed by a median 0.013 eV (1%). But three of those searches ended with another path or site, and had values up to fourfold, or 1.5 eV, apart.", "In 97 random steps of this kind, searched with one potential, a second search with twice the tries found a path more than 0.1 eV lower, or one with no barrier, in 16, where barriers averaged 0.9 eV. Three slower ones hadn't ended, and neither search can find a mechanism that wasn't among its routes.", "In our DFT code, a finer k-mesh moved barriers and reaction energies by under 0.01 eV on average (under 1%), and by 0.17 eV at most.", "Energies are electronic ones, extrapolated to no smearing, with no zero-point, thermal or entropy terms and no spin–orbit coupling. They hold for this slab and coverage, and the slab's size wasn't varied for this case."], "doubts": ["Some of these results are doubtful; see the notes after them."], "reacting_bonds": {"site_and_mechanism": "at an OH bonded to one Si, with that group's own hydrogen", "bonds_to_form": ["H109–C114", "La113–O105"], "bonds_to_break": ["O105–H109"], "bonds_free_to_break_or_stay": ["La113–C114", "La113–C115", "La113–C119", "La113–C120", "La113–C121"]}, "outcome": "One saddle was found on the path. The path's largest rise is from the path's start to the products apart.", "values": [{"quantity": "barrier", "definition": "The energy of the saddle less that of the path's start.", "eV": {"r²SCAN+rVV10": 0.67, "HSE06-D3(BJ)": 0.73, "rev-vdW-DF2": 0.59, "RPBE": 0.76}, "agreement": "The slab's 3 methods with dispersion span 0.14 eV, or 21% of r²SCAN+rVV10's value.", "zero_point_term_to_add_eV": {"r²SCAN+rVV10": -0.14}}, {"quantity": "saddle's energy from the gas", "definition": "The energy of the saddle less that of the reactants apart. It's negative where the saddle lies below the gas's level.", "eV": {"r²SCAN+rVV10": -1.09, "HSE06-D3(BJ)": -1.11, "rev-vdW-DF2": -0.99, "RPBE": 1.21}, "agreement": "The slab's 3 methods with dispersion agree on the sign, and span 0.12 eV, or 11% of r²SCAN+rVV10's value. RPBE, without dispersion, has the opposite sign to r²SCAN+rVV10."}, {"quantity": "reverse barrier", "definition": "The energy of the saddle less that of the path's end.", "eV": {"r²SCAN+rVV10": 0.53, "HSE06-D3(BJ)": 0.59, "rev-vdW-DF2": 0.52, "RPBE": 0.79}, "agreement": "The slab's 3 methods with dispersion span 0.07 eV, or 13% of r²SCAN+rVV10's value.", "zero_point_term_to_add_eV": {"r²SCAN+rVV10": -0.13}}, {"quantity": "largest rise", "definition": "Each method's own largest rise from one state to a later one, between the reactants and the products, among the states that it calculated. In r²SCAN+rVV10 it's from the path's start to the products apart.", "eV": {"r²SCAN+rVV10": 1.39, "HSE06-D3(BJ)": 1.28, "rev-vdW-DF2": 1.23, "RPBE": 1.21}, "agreement": "The slab's 3 methods with dispersion span 0.16 eV, or 12% of r²SCAN+rVV10's value."}, {"quantity": "adsorption energy", "definition": "The energy of the path's start less that of the reactants apart. It's negative where the gas binds, before it reacts. Only places near the reacting sites were searched.", "eV": {"r²SCAN+rVV10": -1.76, "HSE06-D3(BJ)": -1.84, "rev-vdW-DF2": -1.58, "RPBE": 0.46}, "agreement": "The slab's 3 methods with dispersion agree on the sign, and span 0.26 eV, or 15% of r²SCAN+rVV10's value. RPBE, without dispersion, has the opposite sign to r²SCAN+rVV10."}, {"quantity": "reaction energy", "definition": "The energy of the products apart less that of the reactants apart. It's negative where the step releases energy. The surface after was relaxed from this path's end, and may not be in its lowest form.", "eV": {"r²SCAN+rVV10": -0.37, "HSE06-D3(BJ)": -0.56, "rev-vdW-DF2": -0.35, "RPBE": 0.21}, "agreement": "The slab's 3 methods with dispersion agree on the sign, and span 0.21 eV, or 57% of r²SCAN+rVV10's value. RPBE, without dispersion, has the opposite sign to r²SCAN+rVV10."}, {"quantity": "reaction energy to the lowest product found", "definition": "The same equation's energy, to the lowest product of a separate search over sites and conformers, which a learned potential proposed and DFT relaxed. No path to that product was calculated. This case's series take this value. Its route or site, before it relaxed: at an OH bonded to one Si, with the proton of a neighbour, an OH bonded to one Si. In it O97 is bonded to H109, Si73 and La113; O105 is bonded to Si81 and La113; H109 is bonded to O97.", "eV": {"r²SCAN+rVV10": -1.12, "HSE06-D3(BJ)": -1.2, "rev-vdW-DF2": -1.02, "RPBE": -0.25}, "agreement": "The slab's 3 methods with dispersion agree on the sign, and span 0.18 eV, or 16% of r²SCAN+rVV10's value. RPBE, without dispersion, has the same sign as r²SCAN+rVV10."}, {"quantity": "reaction energy before anything leaves", "definition": "The energy of the path's end less that of the reactants apart.", "eV": {"r²SCAN+rVV10": -1.62, "HSE06-D3(BJ)": -1.7, "rev-vdW-DF2": -1.51, "RPBE": 0.42}, "agreement": "The slab's 3 methods with dispersion agree on the sign, and span 0.19 eV, or 12% of r²SCAN+rVV10's value. RPBE, without dispersion, has the opposite sign to r²SCAN+rVV10."}, {"quantity": "desorption energy of what leaves", "definition": "The energy of the products apart less that of the path's end. It includes the surface's relaxation afterwards, and no barrier to it was searched for.", "eV": {"r²SCAN+rVV10": 1.25, "HSE06-D3(BJ)": 1.14, "rev-vdW-DF2": 1.16, "RPBE": -0.21}, "agreement": "The slab's 3 methods with dispersion agree on the sign, and span 0.11 eV, or 9% of r²SCAN+rVV10's value. RPBE, without dispersion, has the opposite sign to r²SCAN+rVV10."}], "rate_constants": {"about": "log₁₀ of rates in s⁻¹ over one saddle at one site, by harmonic transition-state theory. Each takes its method's energies, and r²SCAN+rVV10's quantum vibrations of the atoms that the zero-point terms cover, with those under 50 cm⁻¹ raised to that. The spread is that of the methods with dispersion. It isn't the whole error, since tunnelling, other paths, anharmonic motion and the other atoms' entropy are left out. None is given where a barrier is too low for the theory, or from a molecule that the method binds by under 3kT. They haven't been checked against measurements, and aren't rates of growth or etching.", "tables": [{"of": "From the path's start over the saddle. The molecule can desorb instead, so this doesn't rank gases by how readily they react. The products lie above this saddle, so the whole step can be far slower.", "rates": [{"celsius": 100, "log10_per_second": {"r²SCAN+rVV10": 5.3, "HSE06-D3(BJ)": 4.5, "rev-vdW-DF2": 6.3, "RPBE": null}, "spread_in_decades": 1.8}, {"celsius": 200, "log10_per_second": {"r²SCAN+rVV10": 6.9, "HSE06-D3(BJ)": 6.2, "rev-vdW-DF2": 7.6, "RPBE": null}, "spread_in_decades": 1.4}, {"celsius": 300, "log10_per_second": {"r²SCAN+rVV10": 7.9, "HSE06-D3(BJ)": 7.3, "rev-vdW-DF2": 8.5, "RPBE": null}, "spread_in_decades": 1.2}, {"celsius": 400, "log10_per_second": {"r²SCAN+rVV10": 8.6, "HSE06-D3(BJ)": 8.1, "rev-vdW-DF2": 9.1, "RPBE": null}, "spread_in_decades": 1.0}]}, {"of": "Backwards from the path's end over the saddle. The molecule can desorb instead, so this doesn't rank gases by how readily they react.", "rates": [{"celsius": 100, "log10_per_second": {"r²SCAN+rVV10": 6.9, "HSE06-D3(BJ)": 6.0, "rev-vdW-DF2": 7.0, "RPBE": null}, "spread_in_decades": 1.0}, {"celsius": 200, "log10_per_second": {"r²SCAN+rVV10": 8.1, "HSE06-D3(BJ)": 7.4, "rev-vdW-DF2": 8.1, "RPBE": null}, "spread_in_decades": 0.7}, {"celsius": 300, "log10_per_second": {"r²SCAN+rVV10": 8.8, "HSE06-D3(BJ)": 8.3, "rev-vdW-DF2": 8.9, "RPBE": null}, "spread_in_decades": 0.6}, {"celsius": 400, "log10_per_second": {"r²SCAN+rVV10": 9.4, "HSE06-D3(BJ)": 8.9, "rev-vdW-DF2": 9.4, "RPBE": null}, "spread_in_decades": 0.5}]}]}, "notes": ["HSE06-D3(BJ)'s exact exchange is on VASP's coarser grid (PRECFOCK = Fast). "], "states": {"about": "All of these are r²SCAN+rVV10's, unless a key names another method. An atom's number is its place in the cell, and a bonded neighbour is any atom within about 1.3 times the sum of the covalent radii, which at a saddle can be a mere contact. Energies count from the surface before the step, with any arriving gas far away. An imaginary wavenumber is from DFT's curvature along a direction that the optimiser's model gave, so its size is roughly a lower limit. Stiff vibrations are the harmonic ones above 1300 cm⁻¹, of the atoms around the reacting bonds alone. A slab's gap and edges are those of the whole thin slab at its k-points, surface states and underside included, so they aren't the material's own. Where a molecule has no bound empty level, its LUMO is a state of its box. The dipole is the whole cell's, and is positive where its positive end is on top. Bader's charges are from VASP's smooth valence density, in basins that critic2 found, and in tests lay up to 0.23 e from those of our DFT code (about 6% of Si's, and 10% of H's). Bader's charges are left out where their basins were doubtful, and on a slab with covalent bonds between like atoms, where their signs can mislead. Hirshfeld's are on another scale, and are usually several times smaller. ", "in_order": [{"state": "the surface before the step", "is": "a minimum", "lengths_Å": {"O105–H109": 0.96}, "stiff_vibrations_per_cm": [3773], "bonded_neighbours_Å": {"O105": "H109 0.96, Si81 1.63", "H109": "O105 0.96"}, "bader_charges_e": {"O105": -1.49, "H109": 0.69}, "hirshfeld_charges_e": {"O105": -0.28, "H109": 0.17}, "gap_eV": {"r²SCAN+rVV10": 6.71, "HSE06-D3(BJ)": 7.75}, "band_edges_from_the_vacuum_eV": {"r²SCAN+rVV10": {"highest_filled": -8.31, "lowest_empty": -1.6}, "HSE06-D3(BJ)": {"highest_filled": -9.2, "lowest_empty": -1.44}}, "dipole_e_Å": -0.1}, {"state": "the arriving gas", "is": "a molecule of LaC₂₄H₃₃", "lengths_Å": {"La113–C114": 2.83, "La113–C115": 2.84, "La113–C119": 2.85, "La113–C120": 2.84, "La113–C121": 2.83}, "bonded_neighbours_Å": {"La113": "15 C at 2.81 to 2.86", "C114": "H122 1.08, C121 1.41, C115 1.42, La113 2.83", "C115": "C119 1.41, C114 1.42, C116 1.51, La113 2.84", "C119": "H130 1.08, C120 1.41, C115 1.41, La113 2.85", "C120": "H131 1.08, C119 1.41, C121 1.41, La113 2.84", "C121": "H132 1.08, C114 1.41, C120 1.41, La113 2.83"}, "homo_lumo_gap_eV": {"r²SCAN+rVV10": 3.52, "HSE06-D3(BJ)": 4.21}}, {"state": "the path's start", "is": "a minimum", "energy_eV": -1.76, "lengths_Å": {"H109–C114": 2.7, "La113–O105": 2.68, "O105–H109": 0.97, "La113–C114": 2.89, "La113–C115": 2.92, "La113–C119": 2.83, "La113–C120": 2.77, "La113–C121": 2.81}, "bonded_neighbours_Å": {"O105": "H109 0.97, Si81 1.64, La113 2.68", "H109": "O105 0.97", "La113": "O105 2.68, 15 C at 2.77 to 3.01", "C114": "H122 1.08, C121 1.41, C115 1.42, La113 2.89", "C115": "C114 1.42, C119 1.42, C116 1.51, La113 2.92", "C119": "H130 1.08, C120 1.42, C115 1.42, La113 2.83", "C120": "H131 1.08, C121 1.41, C119 1.42, La113 2.77", "C121": "H132 1.08, C120 1.41, C114 1.41, La113 2.81"}, "gap_eV": {"r²SCAN+rVV10": 3.43, "HSE06-D3(BJ)": 4.08}, "dipole_e_Å": -0.15}, {"state": "the saddle", "is": "a saddle", "energy_eV": -1.09, "lengths_Å": {"H109–C114": 1.37, "La113–O105": 2.46, "O105–H109": 1.28, "La113–C114": 2.95, "La113–C115": 3.1, "La113–C119": 3.01, "La113–C120": 2.89, "La113–C121": 2.88}, "angles_deg": {"O105–H109–C114": 167, "La113–C114–H109": 58, "H109–O105–La113": 78, "C114–La113–O105": 57, "C115–La113–O105": 74, "C119–La113–O105": 100, "C120–La113–O105": 102, "C121–La113–O105": 77}, "imaginary_wavenumber_per_cm": 1146, "bonded_neighbours_Å": {"O105": "Si81 1.60, La113 2.46", "H109": "C114 1.37, La113 2.51", "La113": "O105 2.46, H109 2.51, 15 C at 2.73 to 3.10", "C114": "H122 1.09, H109 1.37, C115 1.45, C121 1.45, La113 2.95", "C115": "C119 1.39, C114 1.45, C116 1.50, La113 3.10", "C119": "H130 1.08, C115 1.39, C120 1.43, La113 3.01", "C120": "H131 1.08, C121 1.38, C119 1.43, La113 2.89", "C121": "H132 1.08, C120 1.38, C114 1.45, La113 2.88"}, "gap_eV": {"r²SCAN+rVV10": 3.22, "HSE06-D3(BJ)": 3.94}, "dipole_e_Å": 0.44}, {"state": "the path's end", "is": "a minimum", "energy_eV": -1.62, "lengths_Å": {"H109–C114": 1.1, "La113–O105": 2.25, "O105–H109": 2.32, "La113–C114": 3.28, "La113–C115": 3.37, "La113–C119": 3.24, "La113–C120": 3.07, "La113–C121": 3.07}, "bonded_neighbours_Å": {"O105": "Si81 1.59, La113 2.25", "H109": "C114 1.10", "La113": "O105 2.25, 12 C at 2.73 to 3.07", "C114": "H122 1.10, H109 1.10, C121 1.49, C115 1.49", "C115": "C119 1.36, C114 1.49, C116 1.50", "C119": "H130 1.08, C115 1.36, C120 1.46", "C120": "H131 1.08, C121 1.36, C119 1.46, La113 3.07", "C121": "H132 1.08, C120 1.36, C114 1.49, La113 3.07"}, "gap_eV": {"r²SCAN+rVV10": 2.61, "HSE06-D3(BJ)": 3.38}, "dipole_e_Å": 0.72}, {"state": "the surface after the step", "is": "a minimum", "lengths_Å": {"La113–O105": 2.21}, "bonded_neighbours_Å": {"O105": "Si81 1.59, La113 2.21", "La113": "O105 2.21, 10 C at 2.74 to 2.87"}, "gap_eV": {"r²SCAN+rVV10": 3.67, "HSE06-D3(BJ)": 4.22}, "band_edges_from_the_vacuum_eV": {"r²SCAN+rVV10": {"highest_filled": -5.41, "lowest_empty": -1.74}, "HSE06-D3(BJ)": {"highest_filled": -5.81, "lowest_empty": -1.59}}, "dipole_e_Å": 0.67}, {"state": "the leaving gas", "is": "a molecule of C₈H₁₂", "lengths_Å": {"H109–C114": 1.1}, "bonded_neighbours_Å": {"H109": "C114 1.10", "C114": "H109 1.10, H122 1.10, C121 1.50, C115 1.50", "C115": "C119 1.35, C116 1.50, C114 1.50", "C119": "H130 1.08, C115 1.35, C120 1.46", "C120": "H131 1.08, C121 1.35, C119 1.46", "C121": "H132 1.08, C120 1.35, C114 1.50"}, "hirshfeld_charges_e": {"H109": 0.05, "C114": -0.07, "C115": 0.0, "C119": -0.07, "C120": -0.06, "C121": -0.06}, "homo_lumo_gap_eV": {"r²SCAN+rVV10": 3.96, "HSE06-D3(BJ)": 4.77}}]}, "structures": {"about": "Positions in Å of the reacting groups and the atoms that hold them, with the vacuum along +z. The slab is periodic in its plane, so two bonded atoms may be printed a cell apart. The minima and saddles are r²SCAN+rVV10's.", "the path's start": "Si81 5.09 12.21 12.75; O105 5.11 11.51 14.24; H109 4.88 10.57 14.29; La113 5.73 12.46 16.67; C114 5.16 9.63 16.81; C115 4.05 10.21 17.47; C116 2.61 10.10 17.04; C117 1.67 9.98 18.24; C118 2.38 8.92 16.09; C119 4.56 10.82 18.65; C120 5.96 10.60 18.71; C121 6.33 9.86 17.57; H122 5.11 9.02 15.91; H123 2.31 11.00 16.48; H124 0.63 9.92 17.90; H125 1.75 10.84 18.91; H126 1.90 9.09 18.82; H127 2.66 7.97 16.56; H128 1.33 8.87 15.79; H129 2.97 9.01 15.17; H130 3.97 11.33 19.40; H131 6.61 10.92 19.51; H132 7.32 9.50 17.33; C133 3.96 14.53 17.71; C134 4.55 15.21 16.62; C135 5.29 16.53 16.67; C136 4.47 17.60 15.94; C137 5.59 16.98 18.09; C138 4.16 14.53 15.45; C139 3.29 13.46 15.81; C140 3.16 13.48 17.22; H141 4.04 14.82 18.75; H142 6.24 16.43 16.12; H143 3.50 17.74 16.44; H144 4.28 17.33 14.90; H145 5.00 18.56 15.95; H146 6.14 16.22 18.66; H147 4.66 17.20 18.63; H148 6.19 17.89 18.08; H149 4.44 14.81 14.43; H150 2.86 12.73 15.14; H151 2.56 12.80 17.81; C152 8.25 12.72 15.30; C153 8.73 12.19 16.52; C154 9.57 10.94 16.65; C155 10.92 11.17 15.97; C156 9.80 10.52 18.10; C157 8.46 13.14 17.53; C158 7.87 14.28 16.93; C159 7.74 14.03 15.55; H160 8.27 12.21 14.35; H161 9.07 10.12 16.11; H162 11.48 11.96 16.49; H163 10.80 11.48 14.93; H164 11.53 10.26 15.98; H165 8.86 10.36 18.64; H166 10.37 9.59 18.13; H167 10.38 11.28 18.63; H168 8.72 13.05 18.58; H169 7.59 15.19 17.44; H170 7.28 14.69 14.82", "the saddle": "Si81 5.10 12.25 12.86; O105 5.11 11.70 14.36; H109 4.92 10.70 15.15; La113 5.71 12.63 16.55; C114 4.86 9.83 16.20; C115 3.85 10.22 17.16; C116 2.37 10.21 16.89; C117 1.55 10.24 18.18; C118 1.98 9.00 16.03; C119 4.50 10.54 18.34; C120 5.90 10.26 18.20; C121 6.13 9.81 16.91; H122 4.65 9.07 15.44; H123 2.11 11.10 16.30; H124 0.48 10.24 17.94; H125 1.76 11.12 18.79; H126 1.76 9.35 18.78; H127 2.24 8.07 16.54; H128 0.90 9.01 15.84; H129 2.48 9.02 15.06; H130 4.03 10.89 19.26; H131 6.64 10.39 18.98; H132 7.08 9.50 16.49; C133 4.04 14.66 17.78; C134 4.57 15.35 16.66; C135 5.32 16.66 16.68; C136 4.52 17.74 15.94; C137 5.64 17.13 18.09; C138 4.11 14.69 15.50; C139 3.25 13.62 15.90; C140 3.21 13.61 17.31; H141 4.18 14.93 18.81; H142 6.27 16.54 16.13; H143 3.55 17.90 16.43; H144 4.32 17.45 14.90; H145 5.06 18.69 15.93; H146 6.19 16.39 18.67; H147 4.71 17.36 18.64; H148 6.24 18.05 18.07; H149 4.33 14.97 14.48; H150 2.80 12.89 15.24; H151 2.65 12.92 17.92; C152 8.25 12.86 15.27; C153 8.69 12.25 16.47; C154 9.51 10.98 16.51; C155 10.91 11.27 15.95; C156 9.63 10.38 17.91; C157 8.44 13.16 17.52; C158 7.89 14.34 16.97; C159 7.77 14.16 15.57; H160 8.26 12.39 14.29; H161 9.04 10.24 15.85; H162 11.43 11.99 16.58; H163 10.86 11.68 14.94; H164 11.51 10.35 15.91; H165 8.66 10.14 18.34; H166 10.23 9.47 17.88; H167 10.14 11.08 18.59; H168 8.68 13.01 18.56; H169 7.62 15.24 17.52; H170 7.34 14.87 14.87", "the path's end": "Si81 5.12 12.26 12.87; O105 5.12 11.66 14.34; H109 4.68 9.68 15.47; La113 5.64 12.42 16.39; C114 4.70 9.28 16.50; C115 3.67 9.88 17.39; C116 2.21 9.92 17.05; C117 1.33 10.04 18.28; C118 1.80 8.72 16.19; C119 4.31 10.35 18.50; C120 5.74 10.09 18.39; C121 6.00 9.48 17.21; H122 4.51 8.21 16.33; H123 2.06 10.81 16.42; H124 0.28 10.10 17.99; H125 1.55 10.94 18.87; H126 1.45 9.17 18.93; H127 1.94 7.78 16.73; H128 0.75 8.81 15.91; H129 2.37 8.68 15.26; H130 3.84 10.82 19.36; H131 6.47 10.34 19.16; H132 6.96 9.14 16.84; C133 4.00 14.41 17.77; C134 4.51 15.14 16.67; C135 5.27 16.44 16.70; C136 4.48 17.52 15.94; C137 5.55 16.92 18.12; C138 4.01 14.51 15.50; C139 3.15 13.44 15.89; C140 3.15 13.39 17.30; H141 4.17 14.65 18.82; H142 6.23 16.32 16.18; H143 3.51 17.68 16.40; H144 4.31 17.23 14.90; H145 5.03 18.47 15.94; H146 6.09 16.18 18.71; H147 4.61 17.14 18.64; H148 6.14 17.84 18.10; H149 4.22 14.82 14.48; H150 2.68 12.74 15.22; H151 2.60 12.69 17.91; C152 8.26 12.71 15.30; C153 8.62 12.04 16.49; C154 9.41 10.75 16.53; C155 10.82 11.01 15.97; C156 9.52 10.15 17.93; C157 8.30 12.90 17.57; C158 7.79 14.11 17.05; C159 7.75 14.00 15.64; H160 8.32 12.29 14.30; H161 8.93 10.02 15.87; H162 11.36 11.71 16.61; H163 10.77 11.43 14.96; H164 11.39 10.08 15.91; H165 8.55 9.95 18.37; H166 10.08 9.21 17.89; H167 10.06 10.83 18.59; H168 8.49 12.69 18.62; H169 7.48 14.97 17.63; H170 7.37 14.74 14.95"}, "notes_on_the_results": {"doubts": ["In the saddle the molecule comes within 2.6 Å of its periodic image, so the values are those of a crowded layer.", "This path's product lies 0.7 eV above the lowest that was found in r²SCAN+rVV10, so the rise to it is this path's alone, and the step's may be far lower."]}, "run_times": ["search for the step's paths with the learned potential PET-MAD and D3(BJ) (170 atoms): 11,093 s on 16 vCPUs (AMD EPYC).", "first guesses at the step's saddles with the learned potential PET-MAD and D3(BJ) (170 atoms): 576 s on 16 vCPUs (Intel Xeon).", "searches for saddles and their ends with a learned potential, and not DFT, 3 runs (170 atoms): 39 to 760 s each on one shared H100.", "turning groups about their bonds, with no energies: 3 s on 4 vCPUs (AMD EPYC).", "relaxations with a learned potential, and not DFT, 2 runs (150 to 170 atoms): 69 to 71 s each on one shared H100.", "checks of the proposed structures with the learned potential PET-MAD and D3(BJ), 2 runs (170 atoms): 142 to 949 s each on 8 vCPUs (AMD EPYC).", "r²SCAN+rVV10 relaxation in VASP, with the learned potential PET-MAD choosing the steps, 10 runs (112 to 170 atoms): 620 to 1,612 s each on 32 vCPUs (AMD EPYC, Intel Xeon).", "r²SCAN+rVV10 single point in VASP, after a rough start in RPBE, 13 runs (112 to 170 atoms): 348 to 1,569 s each on 32 vCPUs (AMD EPYC, Intel Xeon).", "r²SCAN+rVV10 relaxation of a molecule in VASP, with the learned potential PET-MAD choosing the steps, 4 runs (20 to 58 atoms): 344 to 5,376 s each on 8 vCPUs (AMD EPYC, Intel Xeon).", "r²SCAN+rVV10 single point of a molecule in VASP, after a rough start in RPBE, 3 runs (20 to 58 atoms): 386 to 1,313 s each on 8 vCPUs (AMD EPYC, Intel Xeon).", "r²SCAN+rVV10 search for saddles and their ends in VASP, with the learned potential PET-MAD choosing the steps (170 atoms): 8,124 s on 32 vCPUs (AMD EPYC).", "search for the lowest product with the learned potential PET-MAD and D3(BJ) (170 atoms): 698 s on 16 vCPUs (Intel Xeon).", "rev-vdW-DF2 single point in VASP, after a rough start in RPBE, 6 runs (112 to 170 atoms): 248 to 1,160 s each on 16 vCPUs (AMD EPYC, Intel Xeon).", "RPBE single point in VASP, after a rough start in RPBE, 6 runs (112 to 170 atoms): 156 to 967 s each on 16 vCPUs (AMD EPYC, Intel Xeon).", "HSE06-D3(BJ) single point in VASP, after a rough start in RPBE, 6 runs (112 to 170 atoms): 537 to 966 s each on 32 vCPUs (AMD EPYC, Intel Xeon).", "rev-vdW-DF2 single point of a molecule in VASP, after a rough start in RPBE, 2 runs (20 to 58 atoms): 275 to 2,492 s each on 8 vCPUs (AMD EPYC, Intel Xeon).", "RPBE single point of a molecule in VASP, after a rough start in RPBE, 2 runs (20 to 58 atoms): 164 to 1,138 s each on 8 vCPUs (AMD EPYC).", "HSE06-D3(BJ) single point of a molecule in VASP, after a rough start in RPBE, 2 runs (20 to 58 atoms): 102 to 591 s each on 8 vCPUs (AMD EPYC).", "r²SCAN+rVV10 force constants by finite differences in VASP, 5 runs (112 to 170 atoms): 2,353 to 11,827 s each on 32 vCPUs (AMD EPYC, Intel Xeon).", "r²SCAN+rVV10 force constants by finite differences in VASP, 2 runs (20 to 58 atoms): 4,470 to 15,098 s each on 8 vCPUs (AMD EPYC)."]}